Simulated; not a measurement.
{"formula": "Zn2SiO4", "space_group": "I-42d", "property": "lattice thermal conductivity", "of": {"temperature_K": 600}, "method": {"name": "the phonons' Boltzmann equation with three-phonon, four-phonon and isotope scattering, and wave-like tunnelling between branches, on forces from r²SCAN", "program": "The DFT code, phono3py 4.13 and FourPhonon 1.3, with our own scripts for the force constants", "known_error": "In our test of r²SCAN near 300 K on 44 crystals that are bonded in three dimensions, it lay typically 13% above single crystals' measured values and 50% above polycrystals', and one in ten was off by a factor of 2."}, "notes": ["The conductivity is a mean over directions, for the perfect lattice as it is at 0 K, whether or not that survives to this temperature.", "The force constants were fitted to the forces in 100 randomly displaced supercells, with Born charges found by perturbation theory with r²SCAN.", "The strongest bonds set the cubic forces' share, which says little of a loosely held atom.", "The carriers' medians are weighted by the heat that each mode carries, and that of the free path needn't be the product of the other two. These medians follow whichever modes still carry the heat, so more scattering can raise them.", "Branches are counted from the lowest at each wavevector.", "The phonons' mesh has 686 wavevectors, and a listed mode's share of the heat is that of all its equivalent wavevectors together. The modes nearest Γ also stand for the longer waves that the mesh misses, so their shares, and those of the lowest frequencies, depend on the mesh.", "Tunnelling between branches is in the conductivity, and is left out of the shares of the heat and of the medians.", "The grains' walls are taken to scatter every phonon. The values by axis within one grain have the bulk crystal's tunnelling.", "Wavevectors q are in the reciprocal axes of the conventional cell.", "The remaining notes are on the crystal's structure and ground state.", "The measured crystal that matches it was made under high pressure, and may be only metastable at normal pressure.", "A real form can lie above another if it is made at high pressure or temperature. DFT can also misrank two forms, as r²SCAN puts rutile above anatase, and hcp Co above bcc.", "The gap in r²SCAN is typically 20 to 30% too narrow, by our tests."], "caution": "The crystal's structure or ground state is in some doubt; see the notes after the results.", "values": {"conductivity_W_per_m_K": 5.0, "conductivity_by_axis_W_per_m_K": {"a": 4.9, "b": 4.9, "c": 5.1}, "isotopically_pure_conductivity_W_per_m_K": 5.0, "conductivity_in_100_nm_grains_W_per_m_K": 3.5, "conductivity_by_axis_within_one_100_nm_grain_W_per_m_K": {"a": 3.6, "b": 3.6, "c": 3.4}, "frequency_below_which_heat_is_carried_in_100_nm_grains_cm-1": {"50%": 73, "90%": 191}, "percent_of_heat_by_the_lowest_three_branches_in_100_nm_grains": 71, "lattice_thermal_diffusivity_mm2_per_s": 1.5, "isochoric_heat_capacity_MJ_per_m3_K": 3.27, "heat_carriers": {"median_free_path_nm": 33, "median_speed_km_per_s": 2.9, "median_lifetime_ps": 9.9, "percent_of_heat_capacity_that_carries_half_the_heat": 0.66}, "frequency_below_which_heat_is_carried_cm-1": {"50%": 61, "90%": 152}, "percent_of_heat_by_frequency_cm-1": {"0 to 50": 40, "50 to 75": 25, "75 to 100": 13, "100 to 125": 7, "125 to 150": 5, "150 to 175": 3, "175 to 200": 2, "200 to 225": 2, "over 225": 5}, "percent_of_heat_by_branch": {"1": 29, "2": 31, "3": 20, "4": 2, "5": 3, "6": 2, "7 to 42": 13}, "modes_that_carry_the_most_heat": [{"branch": 2, "at": "q = (1/7, 0, 0)", "equivalent_wavevectors": 4, "frequency_cm-1": 26, "speed_km_per_s": 3.8, "lifetime_ps": 64, "percent_of_heat": 5.5}, {"branch": 3, "at": "q = (1/7, 0, 1/7)", "equivalent_wavevectors": 8, "frequency_cm-1": 68, "speed_km_per_s": 6.1, "lifetime_ps": 9.9, "percent_of_heat": 4.0}, {"branch": 3, "at": "q = (1/7, 0, 0)", "equivalent_wavevectors": 4, "frequency_cm-1": 42, "speed_km_per_s": 6.2, "lifetime_ps": 16, "percent_of_heat": 3.7}, {"branch": 1, "at": "q = (1/7, 0, 1/7)", "equivalent_wavevectors": 8, "frequency_cm-1": 25, "speed_km_per_s": 2.5, "lifetime_ps": 46, "percent_of_heat": 3.0}, {"branch": 2, "at": "q = (1/7, 0, 1/7)", "equivalent_wavevectors": 8, "frequency_cm-1": 36, "speed_km_per_s": 3.3, "lifetime_ps": 26, "percent_of_heat": 3.0}, {"branch": 3, "at": "q = (0, 0, 1/7)", "equivalent_wavevectors": 2, "frequency_cm-1": 47, "speed_km_per_s": 6.0, "lifetime_ps": 22, "percent_of_heat": 2.6}, {"branch": 1, "at": "q = (0, 0, 1/7)", "equivalent_wavevectors": 2, "frequency_cm-1": 28, "speed_km_per_s": 3.6, "lifetime_ps": 55, "percent_of_heat": 2.4}, {"branch": 2, "at": "q = (0, 0, 1/7)", "equivalent_wavevectors": 2, "frequency_cm-1": 28, "speed_km_per_s": 3.6, "lifetime_ps": 55, "percent_of_heat": 2.4}], "heat_capacity_weighted_anharmonic_linewidth_percent_of_frequency": 3.0, "cubic_forces_at_classical_thermal_displacements_percent_of_harmonic": 21, "four_phonon_percent_of_heat_carrying_phonons_scattering": 13, "tunnelling_percent_of_conductivity": 9}, "structure": {"cell": {"a": 7.013, "c": 6.441}, "sites": [["Zn", "8d", 0.3438, 0.25, 0.125], ["Si", "4a", 0, 0, 0], ["O", "16e", 0.0151, 0.693, 0.3921]], "relaxed_in": "r²SCAN", "starting_structure": "a measured one from the Crystallography Open Database"}, "ground_state": {"method": "r²SCAN", "program": "dft", "energy_above_hull_meV_per_atom": 16, "magnetic_order": "none"}, "notes_on_the_results": {"notes": ["The conductivity would be 14% higher without four-phonon scattering, and unchanged in the relaxation-time approximation.", "Our own correction for the longest sound waves, which phono3py's mesh samples poorly, gives 14% of the conductivity.", "Tunnelling isn't calculated again for the mean values without four-phonon scattering, with one isotope of each element and in grains, but is held at 0.45 W/(m K).", "By the fitted force constants, the lowest optical mode at Γ is 104 cm⁻¹, with 65% of its kinetic energy on Zn and 28% on O; and the lowest mode of the waves that double the cell, at q = (1/2, 0, 1/2), is 72 cm⁻¹, with 83% of its kinetic energy on Zn and 14% on O.", "A separate calculation of its harmonic spectrum, by frozen waves, found no imaginary mode at its own wavevectors.", "The remaining notes are on the crystal's structure and ground state.", "The crystal lies 16 meV per atom above another structure of this formula, a measured one (COD 9007627) in space group R-3."]}, "run_times": {"this_property": ["Drawing of randomly displaced supercells: 2 s on 4 vCPUs (AMD EPYC).", "r²SCAN single point, 62 runs: from 8 s (42 atoms, 4 k-points) to 21 s (70 atoms, 4 k-points) on 4 vCPUs (AMD EPYC), summing to 16 min.", "r²SCAN single point, 42 runs: from 7 s (56 atoms, 2×2×2 k-mesh) to 20 s (70 atoms, 2×2×2 k-mesh) on 16 vCPUs (AMD EPYC), summing to 7.8 min.", "r²SCAN DFPT permittivity and Born charges with their ground state (14 atoms, 4×4×4 k-mesh, further k-points of its own for the field's response): 10 s on 16 vCPUs (AMD EPYC).", "phono3py and FourPhonon, phonon Boltzmann transport with three-phonon scattering and randomly sampled four-phonon processes, after a fit of force constants to given forces (14 atoms, 686 three-phonon q-points): 5.4 min on 16 vCPUs (AMD EPYC).", "Together these used 4.6 vCPU-hours."]}}